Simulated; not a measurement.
{"formula": "K3NaFe2O8", "space_group": "P-3m1", "property": "lattice thermal conductivity", "of": {"temperature_K": 300}, "method": {"name": "harmonic phonons by finite displacements in r²SCAN+U", "program": "Our DFT code for the forces and phonopy 4.13 for the interpolation, with our own scripts for the force constants and sums", "known_error": "In our tests of r²SCAN, 11 of 136 crystals with a measured structure had an imaginary mode, and in 7 crystals whose lowest mode was at 20i to 73i cm⁻¹, VASP's lay within 9 cm⁻¹ of it."}, "notes": ["Its magnetic state has less symmetry than its space group, as has any distortion that comes with it, which can split modes, and where it makes two kinds of one named point, the softer is listed.", "The remaining notes are on the crystal's structure and ground state.", "In our tests on oxides, the gap in r²SCAN with a U missed measured ones by 0.5 eV on average, and was about as often too wide as too narrow.", "r²SCAN+U can choose the wrong magnetic order, or give one to a crystal that really has none."], "caution": "Some of these results are doubtful; see the notes after them.", "structure": {"cell": {"a": 5.77, "c": 7.485}, "sites": [["K", "1a", 0, 0, 0], ["K", "2d", "1/3", "2/3", 0.3407], ["Na", "1b", 0, 0, 0.5], ["Fe", "2d", "1/3", "2/3", 0.7776], ["O", "2d", "1/3", "2/3", 0.9933], ["O", "6i", 0.1798, 0.8202, 0.6971]], "relaxed_in": "r²SCAN+U (U = 2.5 eV on Fe)", "starting_structure": "a calculated one from the Materials Project"}, "values": {"conductivity_W_per_m_K": null}, "ground_state": {"method": "r²SCAN+U", "program": "our DFT code", "energy_above_hull_meV_per_atom": 88, "magnetic_order": "antiferromagnetic"}, "notes_on_the_results": {"notes": ["No conductivity was calculated, since the Boltzmann equation needs every phonon to be real.", "There are imaginary modes at 1 of the 6 wavevectors that were calculated. The lowest calculated mode is 35i cm⁻¹ at A. It has 59% of its kinetic energy on O and 38% on K. K moves furthest. So the crystal would distort at 0 K, unless zero-point motion prevents it. Heat can make such a structure stable, which harmonic phonons can't show."]}, "run_times": {"this_property": ["Our DFT code, r²SCAN+U single point, 117 runs (spin-polarised): from 21 s (28 atoms, 64 k-points) to 72 s (56 atoms, 32 k-points) on 16 vCPUs (AMD EPYC), summing to 87 min.", "Our DFT code, PBEsol+U single point, 2 runs (28 atoms, 24 k-points, spin-polarised): 18 to 21 s each on 4 vCPUs (AMD EPYC).", "Our DFT code, PBEsol+U single point (28 atoms, 90 k-points, spin-polarised): 15 s on 16 vCPUs (AMD EPYC).", "Our DFT code, PBEsol+U search for the lowest filling of the orbitals (28 atoms, 8 k-points, spin-polarised, light settings): 12 s on 4 vCPUs (AMD EPYC).", "Our DFT code, PBEsol+U relaxation (28 atoms, 24 k-points, spin-polarised, 4 steps): 11 s on 16 vCPUs (AMD EPYC).", "Our DFT code, PBEsol+U single point with band energies, 3 runs (28 atoms, 90 k-points, spin-polarised): from 17 s (bands at 15 k-points) to 30 s (bands at 74 k-points) on 16 vCPUs (AMD EPYC), summing to 71 s.", "Our DFT code, PBEsol+U DFPT permittivity and Born charges with their ground state (28 atoms, 36 k-points, further k-points of its own for the field's response, spin-polarised): 52 s on 16 vCPUs (AMD EPYC).", "phonopy, phonon spectrum and thermal properties from given force constants (14 atoms): 8 s on 4 vCPUs (AMD EPYC).", "phonopy, phonon density of states from given force constants (14 atoms): 4 s on 4 vCPUs (AMD EPYC).", "Together these used 24 vCPU-hours."]}}